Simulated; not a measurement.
{"formula": "LuNi2B2C", "space_group": "I4/mmm", "property": "relaxed structure and ground state", "method": {"name": "r²SCAN+D3", "program": "dft", "in_general": "The crystal is relaxed with density functional theory in a plane-wave PAW code, using r²SCAN+D3, with spin. That is r²SCAN, a meta-GGA functional, with the D3(BJ) correction for dispersion forces. DFT starts from a learned potential's guess (PET-MAD or PET-OMat) where that lies near the starting structure, and from the starting structure too where the guess goes far. A few collinear magnetic orders are tried wherever a moment survives, and the relaxation keeps the starting symmetry unless such an order lowers it. All this is at 0 K, for perfectly ordered crystals, without zero-point energy, spin–orbit coupling or a Hubbard U. D3 adds an attraction between pairs of atoms, whose strength goes by their elements and their numbers of neighbours. It is used with Becke–Johnson damping and without its three-body term. D4 has one, but its pair terms differ too, since they depend on charges and have other fitted numbers. In the binding between layers, chains or molecules, that difference outweighed the triples in about half of 38 crystals that we compared. For some elements the pairs' strength can change abruptly with the number of neighbours, which put steps of up to 75 meV per atom in the energies of their measured crystals as we scaled the cells. Such steps turned up with Cr, Mn, Fe, Co, Ni, Ge, Mo, Tc, Ru, Pd, In, Sn, W, Re, Tl and Pb, though seldom with some of them."}, "notes": ["The dispersion term of r²SCAN+D3 can change abruptly with an atom's number of neighbours. As we scaled measured crystals' cells, this put steps of up to 15 meV per atom in the energies of some with Ni. We didn't check this crystal or its elements' references for such a step. One could make its cell and energy wrong."], "values": {"volume_Å3_per_atom": 10.27, "density_g_per_cm3": 8.78, "formation_energy_eV_per_atom": -0.563, "band_gap_eV": 0.0, "magnetic_order": "none"}, "structure": {"cell": {"a": 3.425, "c": 10.508}, "sites": [["Lu", "2a", 0, 0, 0], ["Ni", "4d", 0, 0.5, 0.25], ["B", "4e", 0, 0, 0.3588], ["C", "2b", 0, 0, 0.5]], "relaxed_in": "r²SCAN+D3", "starting_structure": "a calculated one from the Materials Project", "before_relaxation": {"space_group": "I4/mmm", "cell": {"a": 3.466, "c": 10.546}, "sites": [["Lu", "2a", 0, 0, 0], ["Ni", "4d", 0, 0.5, 0.25], ["B", "4e", 0, 0, 0.359], ["C", "2b", 0, 0, 0.5]]}}, "notes_on_the_results": {"notes": ["Relaxed LuNi₂B₂C: space group I4/mmm, 6 atoms in the primitive cell, 10.27 Å³ per atom, 8.78 g/cm³", "Neighbours: Lu has 4 C at 2.42 Å, 8 B at 2.84 Å, 8 Ni at 3.14 Å and 4 Lu at 3.43 Å. Ni has 4 B at 2.06 Å, 4 Ni at 2.42 Å and 4 Lu at 3.14 Å [NiB₄ tetrahedron]. B has 1 C at 1.48 Å, 4 Ni at 2.06 Å and 4 Lu at 2.84 Å. C has 2 B at 1.48 Å (180° apart) and 4 Lu at 2.42 Å.", "Formation energy: −0.563 eV per atom, from hcp Lu (space group P6_3/mmc, ferromagnetic in r²SCAN+D3, unlike the real metal; the moments lower it by about 25 meV per atom), ferromagnetic fcc Ni (space group Fm-3m), α-rhombohedral B (space group R-3m) and graphite (space group P6_3/mmc).", "Magnetism: no moments. No lower state came from starting with parallel or opposed spins.", "Band gap (r²SCAN+D3): none, so it is a metal. The density of states at the Fermi level, averaged over about 0.1 eV, is 0.54 per eV per atom."]}, "run_times": {"this_calculation": ["r²SCAN+D3 single point, 11 runs: from 7 s (6 atoms, 512 k-points, light settings) to 52 s (12 atoms, 256 k-points, spin-polarised, light settings) on 4 vCPUs, summing to 5.1 min.", "r²SCAN+D3 relaxation (6 atoms, 800 k-points, 6 steps): 62 s on 4 vCPUs (Intel Xeon).", "r²SCAN+D3 relaxation (6 atoms, 1,600 k-points, 5 steps): 9 s on 16 vCPUs (AMD EPYC).", "r²SCAN+D3 single point with band energies (6 atoms, 800 k-points, bands at 278 k-points): 12 s on 4 vCPUs (AMD EPYC).", "s-dftd3, D3 dispersion energies at several volumes (6 atoms): 1 s on 4 vCPUs (Intel Xeon).", "Together these used 28 vCPU-minutes."]}}